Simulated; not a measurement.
{"formula": "NaLuS2", "space_group": "R-3m", "property": "point defect", "of": {"defect": "Mg on Lu's site"}, "method": {"name": "r²SCAN supercell at one k-point, searched from several starting structures in PBEsol, corrected for its size, and set against HSE06's band edges", "program": "VASP 6.6.1, with our DFT code for the band edges and the permittivity, and pydefect 0.10.1 for the correction", "known_error": "Twenty-four acceptors' levels were 0.26 eV from measured ones on average, and mostly too deep, and localised holes were up to 0.8 eV too deep; formation energies were 0.5 eV off for Schottky and Frenkel pairs, nearly all in halides, and a like calculation of neutral oxygen vacancies was 0.8 eV off."}, "notes": ["Charges from +1 to −1 were calculated, in a supercell of 48 atoms whose images lie 10.4 Å apart. There, at one mean-value k-point, away from Γ, VASP relaxed nine defect structures with PBEsol, and then, with r²SCAN, the best at each charge that the defect held. A relaxation stops, often at its first step in the second functional, once it is predicted to gain under 4 meV more in the first or 8 meV in the second, and that gain is counted. One that runs out of steps may have up to 50 meV left. The size correction (after Kumagai and Oba) uses a static permittivity of 8.2 to 14.1 by axis.", "The remaining notes are on the crystal's structure and ground state.", "The gap in r²SCAN is typically 20 to 30% too narrow, by our tests."], "caution": "Some of these results are doubtful; see the notes after them.", "structure": {"cell": {"a": 3.886, "c": 19.825}, "sites": [["Na", "3a", 0, 0, 0], ["Lu", "3b", 0, 0, 0.5], ["S", "6c", 0, 0, 0.2414]], "relaxed_in": "r²SCAN", "starting_structure": "a measured one from the Crystallography Open Database"}, "values": {"host_band_gap_eV": 3.28, "stable_charges": [1, 0, -1], "transition_levels": [{"charges": "+1/0", "above_valence_band_eV": null, "below_conduction_band_eV": null}, {"charges": "0/-1", "above_valence_band_eV": 0.41, "below_conduction_band_eV": 2.87}], "formation_energy_with_fermi_level_at_valence_band_top_eV": {"+1": 0.78, "0": 0.98, "-1": 1.39}, "formation_energy_with_fermi_level_in_mid_gap_eV": -0.25, "growth_for_these_energies": {"favours_the_defect": "most", "chemical_potentials_from_elements_at_0_K_eV": {"Mg": -3.24, "Lu": -6.3}, "in_equilibrium_with": ["solid MgS from the Materials Project", "solid NaS₂ from the Materials Project", "solid Na₂Mg₂S₃ from OQMD"]}, "unpaired_electrons": {"+1": 0, "0": 1, "-1": 0}}, "ground_state": {"method": "r²SCAN", "program": "our DFT code", "energy_above_hull_meV_per_atom": 0, "magnetic_order": "none"}, "notes_on_the_results": {"notes": ["Aligned by the mean electrostatic potential, HSE06's valence-band top lies 0.40 eV below r²SCAN's, and its conduction-band bottom 0.20 eV above r²SCAN's, whose gap is 2.68 eV with the supercell's settings. Unless it is said below, a deep level stays put while those edges move, so its depth changes by that edge's shift.", "The level (+1/0) isn't settled, since if the localised hole comes out too deep, it comes out too near the valence band. The crossing (+1/−1) doesn't depend on that, and lies 0.30 eV above the valence-band top. At the level (0/−1) the hole is localised on a single S (one with 2 Lu, 1 Mg and 3 Na neighbours), though it is at the point of spreading. Its energy is taken from the orbital that it empties, in the distorted cell with that orbital filled, since r²SCAN would spread it out, and moves with the valence-band top from r²SCAN to HSE06. In our tests holes that spread this far over their neighbours came out 0.2 to 0.3 eV too deep in a cell of the usual size.", "At a charge of −1, it has 6 S at 2.68 Å, where Lu had 6 S at 2.69 Å. At a charge of +1, it has 6 S at 2.45 to 2.75 Å, where Lu had 6 S at 2.69 Å, and lies 0.5 Å off the site, and 2 S atoms have moved 0.8 Å towards the defect's site, and two S have formed a bond of 2.16 Å. At a charge of 0 the defect has the localised hole. 50% of its orbital is on one S, with 15% in all on two more S nearby. The first S's 2 bonds to Lu, of 2.66 Å, lengthen by 0.06 Å, its bond to Mg, of 2.68 Å, lengthens by 0.42 Å, and its 3 bonds to Na, of 2.86 Å, lengthen by between 0.05 and 0.11 Å.", "The following capture's numbers are only for information, and aren't settled, since the carrier is loosely trapped, and in GaN such a one's emission came out 0.8 eV too low. At a charge of 0 the defect can capture an electron from the conduction-band bottom, which frees 2.87 eV. The atoms then move, by 3.1 amu^½ Å in mass-weighted distance, and give 0.67 eV to phonons, so the emission peaks at 2.20 eV. Of that relaxation, 0.24 eV is the correction for the cell's size, mostly for the ions' polarisation beyond it. The motion and its forces are only those within the cell. By the forces that set off that motion, the phonons' mean energy is 25 meV, and so the Huang–Rhys factor is 27. That makes the band 0.30 eV wide at half its height in the cold, and 0.45 eV at 300 K. The two states' parabolas cross 1.8 eV up, which is the classical barrier to capture without light. Any error in HSE06's gap passes into these energies.", "These numbers aren't settled, and are only for information. Counted from the valence-band top, the runs put the level (+1/0) at 0.20 eV.", "With the Fermi level less than 1.89 eV below the conduction-band bottom its energy is below zero, so it would form until it had pushed the Fermi level back.", "The charge 0 is stable by only 0.10 eV, which is within this method's error, so it may not be stable at all. This Mg has no valence electron left to give once the defect's charge is −1, so at +1 the further holes are on the host's atoms. Only the nearest neighbours are listed, so longer bonds may be left out. HSE06 often makes so wide a gap too narrow, by a few tenths of an eV or, in the widest, by over 2 eV, so levels may lie further from one edge or both than is given, and one just inside the true gap may be missed. The edges' error also passes into the formation energies of charged states, and of those with a shallow or localised carrier."]}, "run_times": {"this_property": ["Our DFT code, r²SCAN single point (4 atoms, 108 k-points): 4 s on 4 vCPUs (Intel Xeon).", "Our DFT code, HSE06 single point (4 atoms, 108 k-points): 8 s on 16 vCPUs (AMD EPYC).", "Our DFT code, r²SCAN single point with band energies (4 atoms, 256 k-points, bands at 4 k-points): 8 s on 4 vCPUs (Intel Xeon).", "Our DFT code, r²SCAN DFPT Γ-point phonons, permittivity and Born charges with their ground state (4 atoms, 108 k-points, further k-points of its own for the field's response): 42 s on 4 vCPUs (Intel Xeon).", "pydefect, finite-size charge corrections, 14 runs: 2 to 4 s each on 4 vCPUs, summing to 40 s.", "Its runs, timed or not, include those on the perfect crystal, and any on an element, but not those behind its hull of competing phases."]}}